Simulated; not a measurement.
{"formula": "SrLaNi8B2", "space_group": "P6/mmm", "property": "plasma frequency and Fermi velocity", "method": {"name": "r²SCAN", "program": "The DFT code and BoltzTraP2 26.3.1", "known_error": "In our tests on 28 metals, its plasma frequencies missed the measured ones by 13% in the median and were mostly too high, most of all in the magnets Fe and FeSn, at 1.7 and 2.6 times the measured."}, "notes": ["BoltzTraP2 interpolated the bands from 126 irreducible k-points. The sums over the Fermi surface are at 300 K, without spin–orbit coupling. The plasma frequency is Drude's, unscreened. All electrons are taken to have one mean free path λ, which isn't calculated. Correlations that make electrons heavier are left out."], "values": {"plasma_frequency_eV": 3.04, "rms_fermi_velocity_1e5_m_per_s": 3.78, "resistivity_times_mean_free_path_1e-16_ohm_m2": 20.9, "lowest_plasma_frequency_eV": 2.08, "highest_plasma_frequency_eV": 4.36, "resistivity_times_mean_free_path_along_best_axis_1e-16_ohm_m2": 10.3, "resistivity_times_mean_free_path_along_worst_axis_1e-16_ohm_m2": 42.8}, "structure": {"cell": {"a": 5.087, "c": 6.849}, "sites": [["Sr", "1a", 0, 0, 0], ["La", "1b", 0, 0, 0.5], ["Ni", "2d", "1/3", "2/3", 0.5], ["Ni", "6i", 0.5, 0, 0.2039], ["B", "2c", "1/3", "2/3", 0]], "relaxed_in": "r²SCAN", "starting_structure": "a calculated one, made by putting other elements into a structure from the Materials Project or the Crystallography Open Database and relaxing it with the learned potential PET-OMat"}, "ground_state": {"method": "r²SCAN", "program": "dft", "energy_above_hull_meV_per_atom": 1, "magnetic_order": "none"}, "notes_on_the_results": {"notes": ["The plasma frequency is 2.08 eV in the ab plane and 4.36 along c, with a root mean square of 3.04. On their own k-mesh, these sums have 0.32 states per eV and atom at the Fermi level.", "The resistivity times λ is 42.8 × 10⁻¹⁶ Ω m² in the ab plane and 10.3 along c, with a harmonic mean of 20.9."]}, "run_times": {"this_property": ["r²SCAN single point with band energies (12 atoms, 384 k-points, bands at 48 k-points): 23 s on 4 vCPUs (AMD EPYC).", "r²SCAN single point with band energies, 2 runs (12 atoms, 384 k-points): 11 s (bands at 126 k-points) and 21 s (bands at 320 k-points) on 16 vCPUs (AMD EPYC).", "BoltzTraP2, band interpolation and Boltzmann transport, 2 runs (12 atoms, 8 bands): 5 s (48 irreducible k-points) and 5 s (126 irreducible k-points) on 4 vCPUs (AMD EPYC).", "Together these used 11 vCPU-minutes."]}}